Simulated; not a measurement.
{"formula": "PuRhPdAu", "space_group": "Pmmm", "property": "plasma frequency and Fermi velocity", "method": {"name": "r²SCAN", "program": "The DFT code and BoltzTraP2 26.3.1", "known_error": "In our tests on 28 metals, its plasma frequencies missed the measured ones by 13% in the median and were mostly too high, most of all in the magnets Fe and FeSn, at 1.7 and 2.6 times the measured."}, "notes": ["BoltzTraP2 interpolated the bands from 4464 irreducible k-points. The sums over the Fermi surface are at 300 K, without spin–orbit coupling. The plasma frequency is Drude's, unscreened. All electrons are taken to have one mean free path λ, which isn't calculated. Correlations that make electrons heavier are left out.", "In reality an actinide's 5f bands are much changed by spin–orbit coupling and by correlation, which are left out, so these figures are only a rough guide wherever those bands reach the Fermi level.", "These are the figures of the magnetic order that is given, and can change much with that order.", "The remaining notes are on the crystal's structure and ground state.", "A partly filled 5f shell has several states in r²SCAN, and a calculation can end in one that is up to 0.1 eV per atom above the lowest, with another gap and another ranking of the magnetic orders. In our tests, r²SCAN's volumes for metals with moments on plutonium ran from 6% too small to 10% too large.", "The ground state's moments on plutonium are the spins alone, without the orbital moments that spin–orbit coupling brings. The real moments on plutonium, and their order, may be quite different, and in many such metals they vanish.", "DFT can miss strong correlation in the 5f bands of plutonium, so the real states at the Fermi level may be quite different.", "r²SCAN can give a metal moments that are too large, or that the real one lacks, and can choose the wrong order."], "structure": {"cell": {"a": 3.87, "b": 4.152, "c": 4.443}, "sites": [["Pu", "1a", 0, 0, 0], ["Rh", "1f", 0.5, 0.5, 0], ["Pd", "1d", 0.5, 0, 0.5], ["Au", "1g", 0, 0.5, 0.5]], "relaxed_in": "r²SCAN", "starting_structure": "a calculated one from the Alexandria database"}, "values": {"plasma_frequency_eV": 2.2, "rms_fermi_velocity_1e5_m_per_s": 2.74, "resistivity_times_mean_free_path_1e-16_ohm_m2": 33.2, "lowest_plasma_frequency_eV": 1.96, "highest_plasma_frequency_eV": 2.34, "resistivity_times_mean_free_path_along_best_axis_1e-16_ohm_m2": 27.1, "resistivity_times_mean_free_path_along_worst_axis_1e-16_ohm_m2": 37.6}, "ground_state": {"method": "r²SCAN", "program": "dft", "energy_above_hull_meV_per_atom": 0, "magnetic_order": "antiferromagnetic"}, "notes_on_the_results": {"notes": ["The plasma frequency is 2.34 eV along c, 2.27 along a and 1.96 along b, with a root mean square of 2.20. On their own k-mesh, these sums have 0.44 states per eV and atom at the Fermi level.", "The resistivity times λ is 27.1 × 10⁻¹⁶ Ω m² along a, 37.4 along b and 37.6 along c, with a harmonic mean of 33.2.", "The remaining notes are on the crystal's structure and ground state.", "Spin–orbit coupling takes the ground state's density of states at the Fermi level from 0.45 to 0.34 per eV per atom."]}, "run_times": {"this_property": ["r²SCAN single point with band energies, 17 runs (8 atoms, 576 k-points, spin-polarised): from 42 s (bands at 100 k-points) to 2.8 min (bands at 638 k-points) on 16 vCPUs (Intel Xeon), summing to 25 min.", "BoltzTraP2, band interpolation and Boltzmann transport, 4 runs (8 atoms, 10 bands): from 5 s (100 irreducible k-points) to 21 s (1,656 irreducible k-points) on 4 vCPUs (AMD EPYC), summing to 37 s.", "BoltzTraP2, band interpolation and Boltzmann transport (8 atoms, 10 bands, 4,464 irreducible k-points): 57 s on 32 vCPUs (AMD EPYC).", "Together these used 7.3 vCPU-hours."]}}